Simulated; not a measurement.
{"formula": "Tl3La3US8", "space_group": "R-3m", "property": "refractive index and optical absorption", "method": {"name": "r²SCAN+rVV10 by independent particles, moved to HSE06's gap, without excitons, local fields, phonons or spin–orbit coupling", "program": "dft", "known_error": "We have no test on magnets, and in our tests on 54 other crystals with direct gaps over 1.2 eV, it missed the refractive index measured below the gap by 3% on average."}, "notes": ["Spin–orbit coupling, which is left out, splits a partly filled f shell, and may change the gap and this spectrum markedly.", "The onsets share the error of HSE06's gap. We have no test on such magnets, and in our tests on four magnetic dioxides of actinides HSE06 missed the measured gap by 0.3 eV on average.", "The remaining notes are on the crystal's structure and ground state.", "A partly filled 5f shell has several states in r²SCAN, and a calculation can end in one that is up to 0.1 eV per atom above the lowest, with another gap and another ranking of the magnetic orders.", "The ground state's moments on uranium are the spins alone, without the orbital moments that spin–orbit coupling brings. The real moments on uranium, and their order, may be quite different, or they may vanish.", "r²SCAN puts the filled 5f levels of uranium too high and the empty ones too low, so the real gap may be much wider than r²SCAN's.", "With spin–orbit coupling a gap in r²SCAN+rVV10 is usually too narrow, so it needn't be nearer the real one than the gap without.", "r²SCAN+rVV10 can choose the wrong magnetic order, or give one to a crystal that really has none."], "caution": "Some of these results are doubtful; see the notes after them.", "structure": {"cell": {"a": 8.436, "c": 22.074}, "sites": [["Tl", "9d", 0.5, 0, 0.5], ["La", "9e", 0.5, 0, 0], ["U", "3a", 0, 0, 0], ["S", "6c", 0, 0, 0.2641], ["S", "18h", 0.1576, 0.8424, 0.0663]], "relaxed_in": "r²SCAN+rVV10", "starting_structure": "a calculated one from the Alexandria database"}, "values": {"refractive_index_at_long_wavelengths": 2.29, "electronic_permittivity": 5.22, "refractive_index_at_589_nm": 2.38, "refractive_index_at_589_nm_by_polarisation": {"across c": 2.4, "along c": 2.34}, "birefringence_at_long_wavelengths": 0.049, "birefringence_at_589_nm": 0.068, "abbe_number": null, "onset_of_direct_absorption_at_1_per_μm_eV": 2.59, "onset_above_band_gap_eV": 0.17, "onset_of_direct_absorption_at_10_per_μm_eV": 4.49, "direct_absorption_at_589_nm_per_μm": 0, "efficiency_of_an_ideal_solar_cell_0.5_μm_thick_by_direct_absorption_percent": 4.3}, "ground_state": {"method": "r²SCAN+rVV10", "program": "dft", "energy_above_hull_meV_per_atom": 65, "magnetic_order": "antiferromagnetic"}, "notes_on_the_results": {"notes": ["Every transition is moved up by 1.61 eV, which makes the least direct gap 2.57 eV, as in HSE06. The band gap in HSE06 is 2.42 eV, and without phonons nothing is absorbed between the two.", "The transition across r²SCAN+rVV10's least direct gap is forbidden or nearly so: its Kane energy 2|p|²/m is under 0.01 eV. The first transition at that point whose mean Kane energy is 1 eV or more lies 2.53 eV higher.", "Some polarisation reaches 1 per μm at 2.57 eV, but from 2.71 to 3.20 eV none does, and only at 3.69 eV do they all. By axis, it is first reached at 2.58 eV across c and 3.69 eV along c. In between, the strongest absorption falls back to 0.00 per μm, at 3.10 eV.", "Up to 10 eV, the mean ε₂, smoothed by 0.1 eV, has a peak of 11 at 6.4 eV.", "The mean index rises by 0.1129 from 656 to 486 nm, for an Abbe number of 12.3, which doesn't count, since the crystal absorbs at or near those wavelengths.", "Sunlight (AM1.5G) offers 7.3 mA/cm² above the band gap of 2.42 eV, of which a film 500 nm thick on a mirror, with no reflection at its front, absorbs 2.2 by direct transitions. With only the radiative loss of a perfect absorber with that gap, a film's efficiency would be 4.3%. That is as uncertain as the absorption near the edge.", "The shift exceeds the gap that it corrects, so the strength of the absorption near the edge is uncertain. Where that absorption is strong, the index is uncertain too, even at long wavelengths. In a magnet one shift for all transitions is crude, and those within an ion's own shell, which colour many such crystals, are missing. Its magnetic order, with its orbitals, has less symmetry than the given structure, and so adds to any difference between polarisations. Domains, or warmth, would average that part out. With Tl and uranium, spin–orbit coupling could lower the edge by anything from almost nothing to about 1.2 eV, and no value from this spectrum is corrected for that. If p, d or f levels of Tl and uranium form a band edge, spin–orbit coupling mixes them, which can brighten a weak or forbidden transition, though not one that parity forbids, and can shrink the spread between polarisations. r²SCAN+rVV10 misplaces the f levels of La and uranium, so the transitions from or to them are unreliable.", "The order of its spins splits polarisations that the given structure makes alike, so the spread of the onsets is unsure, and the birefringence may owe something to that order.", "A weaker band lies below the main absorption, and the onset at 1 per μm may be either's.", "The remaining notes are on the crystal's structure and ground state.", "A distortion to a lower symmetry strains the crystal by up to 0.2%, which is averaged out in the structure that is given.", "The ground state's band edges weren't searched for again with spin–orbit coupling, so its gap with that may be too wide."]}, "run_times": {"this_property": ["HSE06 single point with band energies, 2 runs (30 atoms, 8 k-points, bands at 5 k-points, spin-polarised): 42 to 53 min each on 32 vCPUs (Intel Xeon).", "PBEsol+U single point, with its SCF unconverged (30 atoms, 4 k-points, spin-polarised): 4.0 min on 4 vCPUs (Intel Xeon).", "PBEsol+U single point, 2 runs (30 atoms, 4 k-points, spin-polarised): 65 s to 15 min each on 4 vCPUs (Intel Xeon).", "PBEsol+U search for the lowest filling of the orbitals (30 atoms, 4 k-points, spin-polarised, light settings): 12 min on 4 vCPUs (Intel Xeon).", "r²SCAN+rVV10 single point with independent-particle optics, 2 runs (30 atoms, 60 k-points, spin-polarised): 26 min (1 k-point for the optics, 143 empty bands) and 2.0 h (254 empty bands, k·p interpolation between the k-points) on 32 vCPUs (Intel Xeon).", "r²SCAN+rVV10 single point with independent-particle optics, with its SCF unconverged, 2 runs (30 atoms, 60 k-points, 1 k-point for the optics, 143 empty bands, spin-polarised): 9.8 to 24 min each on 16 vCPUs (Intel Xeon).", "Together these used 138 vCPU-hours."]}}